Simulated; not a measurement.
{"material": "amorphous SiO₂/largely crystalline HfO₂ with an oxide layer of 50% Ga and 50% Sr", "family": "dipole layers between amorphous silica and largely crystalline hafnia", "design": {"dopant": "Sr", "codopant": "Ga", "share": 50}, "added_cations_1e14_per_cm2": {"Ga": 3.63, "Sr": 3.63}, "method": "Learned potentials made this structure. NEP89 quenched the two films, and PET-MAD relaxed them, and then, with every mass set to 25 u, melted the middle of the stack at 5000 K, held it at 3200 K for 4.5 ps, cooled it to 1400 K in 9 ps and then to 100 K, and relaxed it. r²SCAN at 500 eV (PAW, Γ point, dipole correction) then relaxed it for up to 12 steps, towards 0.12 eV/Å. Atoms tagged 0 stayed where the potentials put them, and those tagged 2 moved as one body. The undoped stacks' and crystalline oxides' values were calculated beforehand in the DFT code, with the same PAW files. A threshold shift is the vacuum step of a blank, which is the same stack with a layer of HfO₂, less this stack's.", "check_against_measurements": "This method missed its check: for six elements, differences between mean shifts were 0.32 V off, where 0.25 was allowed and predicting no change gives 0.44. That supports a large change's direction, and not its size. The other quantities are unchecked. No measured shift was compared for Ga. Measured with Sr alone, in other stacks: the most negative of five caps of unknown dose (Kirsch et al., Applied Physics Letters, 2008), whose shifts were 0.25 to 0.6 V in size (Sivasubramani et al., VLSI Symposium 2007).", "limits": "There is no silicon channel, gate metal or fixed charge, and the layer was put at the interface by hand. The potentials have no explicit long-range electrostatics. PET-MAD's energies favour large dipoles more than r²SCAN's do, so it probably exaggerates differences between layers. The slab's free faces can set its gap. The melt's height is fixed by an assumed volume for each oxide, which the added thickness mostly repeats.", "note": "This is one small glass. Its step scatters from glass to glass by 0.6 to 1.2 V, depending on the layer, so only the mean of many is a prediction. A state's shares are as the DFT code divides it among the atoms, and another division would give other shares.", "zero_of_the_shifts": "The blank only adds HfO₂ to HfO₂, which should shift nothing, yet its vacuum step lies 0.26 ± 0.05 V from that of the stack with no layer, for an unknown cause. So the zero of these shifts is unsure by about that much, and those from the blank were mostly more negative than the measured ones.", "threshold_shift_of_all_cells_V": {"mean": -0.615, "standard_error": 0.08, "cells": 128, "mean_from_the_stack_with_no_layer": -0.35}, "r2SCAN": {"vacuum_step_hafnia_less_silica_eV": -0.437, "slab_gap_eV": 3.891, "highest_filled_state_shares": {"O": 0.95, "Si": 0.0, "Hf": 0.01, "Ga": 0.02, "Sr": 0.02}, "lowest_empty_state_shares": {"O": 0.61, "Si": 0.18, "Hf": 0.06, "Ga": 0.08, "Sr": 0.07}, "threshold_shift_V": -1.122, "largest_force_left_eV_per_angstrom": 0.159, "dopants": {"Ga": {"effective_coordination_number": 4.27, "oxygen_bond_angstrom": 1.9, "share_of_its_oxygens_on_Si": 0.43, "share_of_its_oxygens_on_Hf": 0.36}, "Sr": {"effective_coordination_number": 4.69, "oxygen_bond_angstrom": 2.517, "share_of_its_oxygens_on_Si": 0.59, "share_of_its_oxygens_on_Hf": 0.53}}, "Si_O_Si_bridges": 42, "oxygens_on_one_Si": 12, "O_O_bonds": 0}, "structure_from_the_learned_potentials": {"cell_angstrom": [10.5, 10.5, 29.0], "elements": "O O Si O O O O Si Si O O Si O O O Si O O Si Si Si O O Si O O O Si O O Si Si O O O O O Si Si O O O Si Si O O Si O O Si O O O O O O O O O Si O Si Si O O O O Si Si O O Si O Hf O Hf O Hf Hf O O Hf Hf O O O O Hf O O O O O O O Hf O Hf O Hf O Hf O O Hf O O Hf O O O Hf O Hf O O O O O Hf O O O Hf O O O O Hf Hf O Hf Hf Hf O O O Hf O O O O O Hf O Ga O O Sr Ga Sr O Ga Sr O Sr Ga O O O O O", "tags": "011101000101001110010010000011001100010010101110111010100001101011110111112211121121222211222112111112122111222222221111121112121221121222211222111111111111111111", "positions_angstrom": [[2.293, 9.936, 7.27], [8.746, 8.669, 9.532], [5.15, 2.568, 14.631], [2.818, 5.817, 10.653], [10.026, 10.475, 7.475], [9.596, 8.259, 11.684], [7.614, 9.796, 6.166], [3.198, 8.731, 6.675], [0.568, 2.601, 8.743], [4.442, 2.451, 13.152], [9.346, 1.275, 5.378], [6.212, 10.025, 12.186], [1.461, 1.271, 8.751], [9.196, 4.045, 5.51], [9.529, 3.889, 14.45], [6.706, 5.542, 9.8], [6.85, 8.583, 11.667], [6.15, 9.936, 8.322], [1.002, 10.329, 8.169], [0.79, 6.363, 16.389], [3.392, 6.002, 7.552], [3.493, 7.612, 7.828], [7.166, 5.647, 16.009], [0.441, 7.893, 5.875], [5.853, 1.203, 6.36], [0.282, 7.858, 7.517], [1.754, 5.787, 7.618], [6.083, 5.442, 6.817], [7.866, 6.451, 10.492], [5.626, 0.191, 10.814], [0.398, 6.431, 8.327], [9.341, 2.633, 6.299], [7.364, 4.013, 9.938], [3.56, 3.357, 10.905], [2.081, 8.043, 5.603], [0.166, 2.857, 7.201], [4.703, 9.292, 6.194], [2.919, 4.391, 9.825], [6.062, 10.117, 6.705], [10.09, 9.16, 5.294], [4.102, 5.105, 12.839], [6.029, 2.026, 8.821], [4.079, 6.211, 11.63], [9.2, 10.286, 6.07], [0.81, 9.515, 9.617], [1.513, 3.794, 9.334], [3.553, 8.943, 13.357], [9.614, 5.577, 7.731], [1.43, 0.165, 17.19], [3.49, 3.614, 12.531], [9.783, 2.73, 9.703], [6.267, 6.156, 8.26], [3.884, 7.62, 12.38], [4.55, 5.86, 6.35], [4.935, 9.827, 13.15], [10.116, 6.56, 5.363], [7.469, 5.895, 6.044], [5.995, 3.833, 6.821], [8.076, 2.392, 7.278], [6.43, 0.608, 9.483], [4.79, 2.603, 18.579], [9.087, 5.544, 6.155], [8.327, 2.686, 10.432], [3.85, 4.76, 8.521], [2.159, 9.646, 13.058], [1.57, 5.371, 15.37], [5.414, 5.91, 10.743], [10.27, 8.414, 10.129], [6.465, 2.39, 7.303], [7.613, 8.425, 15.375], [0.331, 6.892, 9.854], [8.095, 7.985, 10.884], [7.428, 1.617, 19.172], [8.285, 3.431, 19.111], [4.729, 0.437, 21.697], [8.221, 1.699, 23.275], [4.31, 5.01, 17.611], [1.33, 6.848, 19.646], [1.338, 3.144, 19.413], [6.467, 2.85, 23.704], [3.384, 6.891, 19.859], [3.764, 3.173, 17.001], [9.967, 4.285, 22.173], [10.019, 3.968, 20.051], [4.728, 5.687, 21.691], [9.974, 0.408, 23.65], [1.217, 0.442, 21.692], [4.723, 6.946, 23.273], [4.081, 7.799, 17.409], [9.507, 0.881, 14.587], [9.976, 8.1, 23.702], [8.224, 8.415, 21.889], [4.725, 8.414, 21.884], [6.535, 4.272, 20.052], [8.29, 5.36, 18.426], [4.721, 1.699, 23.276], [6.254, 9.717, 19.939], [4.616, 8.373, 19.238], [0.037, 1.621, 18.813], [4.723, 5.198, 19.515], [4.522, 1.554, 15.745], [1.218, 1.7, 23.274], [8.791, 0.19, 17.214], [1.218, 3.166, 21.883], [1.22, 6.95, 23.269], [1.871, 3.264, 17.563], [2.884, 4.336, 20.081], [8.084, 6.726, 19.728], [6.477, 0.409, 23.647], [4.72, 3.161, 21.881], [2.97, 5.657, 23.635], [9.973, 9.537, 22.176], [8.216, 5.692, 21.692], [2.969, 4.28, 22.17], [8.218, 3.166, 21.885], [1.212, 5.69, 21.689], [8.018, 8.207, 18.282], [2.589, 1.557, 19.685], [5.973, 6.886, 19.533], [10.321, 1.501, 16.649], [3.199, 9.702, 20.14], [2.971, 8.097, 23.701], [9.029, 3.168, 17.137], [4.578, 0.918, 19.571], [1.166, 7.904, 15.982], [6.471, 5.657, 23.649], [9.665, 6.301, 16.116], [6.471, 8.099, 23.706], [2.67, 9.028, 16.73], [6.476, 9.532, 22.178], [8.229, 0.442, 21.694], [1.27, 10.455, 19.322], [8.222, 10.285, 19.084], [6.469, 4.284, 22.175], [1.596, 8.552, 18.593], [9.968, 2.851, 23.702], [2.971, 0.408, 23.643], [8.222, 6.947, 23.277], [2.97, 2.849, 23.701], [4.598, 3.954, 15.257], [9.949, 9.826, 20.026], [1.223, 8.417, 21.879], [9.967, 5.658, 23.645], [2.974, 9.533, 22.176], [6.76, 2.368, 14.621], [0.879, 3.887, 14.578], [1.179, 2.218, 15.28], [1.945, 3.525, 13.011], [6.482, 10.457, 15.82], [7.999, 7.208, 16.648], [1.096, 1.213, 13.061], [9.96, 7.128, 20.131], [8.652, 4.579, 15.904], [4.842, 6.292, 15.553], [8.566, 2.698, 12.021], [9.639, 8.863, 14.322], [8.228, 1.843, 13.602], [3.67, 8.604, 14.955], [4.408, 10.223, 17.993], [7.88, 1.126, 10.035], [1.088, 5.944, 17.929], [7.368, 0.213, 13.045]]}, "structure_after_r2SCAN": {"cell_angstrom": [10.5, 10.5, 29.0], "elements": "O O Si O O O O Si Si O O Si O O O Si O O Si Si Si O O Si O O O Si O O Si Si O O O O O Si Si O O O Si Si O O Si O O Si O O O O O O O O O Si O Si Si O O O O Si Si O O Si O Hf O Hf O Hf Hf O O Hf Hf O O O O Hf O O O O O O O Hf O Hf O Hf O Hf O O Hf O O Hf O O O Hf O Hf O O O O O Hf O O O Hf O O O O Hf Hf O Hf Hf Hf O O O Hf O O O O O Hf O Ga O O Sr Ga Sr O Ga Sr O Sr Ga O O O O O", "tags": "011101000101001110010010000011001100010010101110111010100001101011110111112211121121222211222112111112122111222222221111121112121221121222211222111111111111111111", "positions_angstrom": [[2.293, 9.936, 7.27], [8.729, 8.619, 9.462], [5.321, 2.204, 14.397], [2.791, 5.634, 10.671], [10.026, 10.475, 7.475], [9.569, 8.296, 11.633], [7.614, 9.796, 6.166], [3.198, 8.731, 6.675], [0.568, 2.601, 8.743], [4.745, 2.146, 12.846], [9.346, 1.275, 5.378], [6.048, 10.058, 12.129], [1.461, 1.271, 8.751], [9.196, 4.045, 5.51], [9.575, 3.275, 14.41], [6.738, 5.493, 9.785], [6.822, 8.69, 11.571], [6.15, 9.936, 8.322], [1.002, 10.329, 8.169], [0.881, 5.724, 16.135], [3.392, 6.002, 7.552], [3.493, 7.612, 7.828], [7.207, 5.168, 15.702], [0.441, 7.893, 5.875], [5.853, 1.203, 6.36], [0.282, 7.858, 7.517], [1.754, 5.787, 7.618], [6.083, 5.442, 6.817], [7.813, 6.47, 10.52], [5.519, 0.23, 10.741], [0.398, 6.431, 8.327], [9.341, 2.633, 6.299], [7.44, 3.989, 9.887], [3.645, 3.161, 10.722], [2.081, 8.043, 5.603], [0.166, 2.857, 7.201], [4.703, 9.292, 6.194], [2.94, 4.27, 9.786], [6.062, 10.117, 6.705], [10.09, 9.16, 5.294], [4.106, 4.769, 12.749], [6.029, 2.026, 8.821], [4.094, 5.93, 11.601], [9.2, 10.286, 6.07], [0.788, 9.521, 9.623], [1.496, 3.788, 9.302], [3.519, 8.616, 13.241], [9.614, 5.577, 7.731], [1.565, -0.507, 16.942], [3.615, 3.228, 12.378], [9.786, 2.663, 9.682], [6.267, 6.156, 8.26], [3.962, 7.343, 12.296], [4.55, 5.86, 6.35], [4.697, 9.688, 12.914], [10.116, 6.56, 5.363], [7.469, 5.895, 6.044], [5.995, 3.833, 6.821], [8.076, 2.392, 7.278], [6.406, 0.605, 9.473], [4.824, 1.956, 18.32], [9.087, 5.544, 6.155], [8.335, 2.629, 10.407], [3.85, 4.76, 8.521], [2.012, 9.119, 13.008], [1.628, 4.735, 15.093], [5.419, 5.684, 10.704], [10.236, 8.398, 10.09], [6.465, 2.39, 7.303], [7.866, 8.007, 15.01], [0.34, 6.89, 9.85], [8.053, 8.02, 10.852], [7.41, 0.701, 18.772], [8.393, 2.468, 18.83], [4.85, -0.395, 21.358], [8.342, 0.867, 22.937], [4.302, 4.295, 17.31], [1.433, 6.106, 19.36], [1.419, 2.376, 19.137], [6.588, 2.018, 23.366], [3.501, 6.077, 19.558], [3.766, 2.472, 16.701], [10.088, 3.453, 21.835], [10.1, 3.202, 19.737], [4.849, 4.855, 21.353], [10.095, -0.423, 23.312], [1.338, -0.39, 21.354], [4.844, 6.115, 22.934], [4.204, 7.071, 17.157], [9.443, 0.409, 14.444], [10.097, 7.268, 23.364], [8.345, 7.583, 21.551], [4.847, 7.582, 21.546], [6.735, 3.473, 19.707], [8.402, 4.377, 17.94], [4.843, 0.867, 22.937], [6.364, 8.868, 19.631], [4.757, 7.55, 18.989], [0.08, 0.868, 18.638], [4.83, 4.338, 19.182], [4.829, 1.059, 15.455], [1.339, 0.868, 22.936], [9.098, -0.648, 16.998], [1.339, 2.334, 21.545], [1.341, 6.118, 22.931], [1.808, 2.431, 17.226], [2.981, 3.536, 19.755], [8.185, 5.732, 19.306], [6.598, -0.423, 23.309], [4.842, 2.329, 21.542], [3.091, 4.825, 23.297], [10.095, 8.705, 21.838], [8.338, 4.861, 21.354], [3.09, 3.448, 21.832], [8.339, 2.334, 21.547], [1.333, 4.858, 21.351], [8.108, 7.374, 17.99], [2.7, 0.797, 19.382], [6.097, 6.024, 19.195], [10.501, 0.838, 16.408], [3.332, 8.915, 19.817], [3.092, 7.265, 23.363], [9.043, 2.273, 16.863], [4.715, 0.176, 19.238], [1.35, 7.237, 15.752], [6.592, 4.825, 23.31], [9.753, 5.712, 15.884], [6.592, 7.267, 23.368], [2.865, 8.412, 16.551], [6.598, 8.7, 21.84], [8.35, -0.39, 21.356], [1.367, 9.701, 19.073], [8.35, 9.38, 18.785], [6.59, 3.452, 21.837], [1.677, 7.818, 18.341], [10.09, 2.019, 23.364], [3.092, -0.424, 23.305], [8.344, 6.115, 22.938], [3.091, 2.017, 23.362], [4.374, 3.402, 14.967], [10.067, 8.983, 19.732], [1.344, 7.585, 21.54], [10.088, 4.826, 23.307], [3.095, 8.701, 21.838], [6.921, 2.452, 14.605], [0.965, 3.232, 14.382], [1.282, 1.503, 14.898], [2.073, 2.957, 12.799], [6.995, 10.17, 15.554], [8.086, 6.712, 16.208], [1.032, 0.707, 12.641], [10.014, 6.257, 19.76], [8.632, 3.983, 15.928], [4.858, 5.695, 15.278], [8.595, 2.594, 11.971], [10.076, 8.35, 14.264], [8.396, 1.825, 13.636], [3.781, 8.181, 14.775], [4.462, 9.54, 17.671], [7.876, 1.07, 10.001], [1.206, 5.214, 17.641], [7.048, 0.345, 13.078]]}, "run_times": ["melt and quench of 2 cells with the learned potential PET-MAD, 64 runs (162 atoms): 2,303 to 5,479 s each on 4 vCPUs (AMD EPYC, Intel Xeon).", "r²SCAN relaxation, 128 runs (162 atoms): 106 to 926 s each on 16 vCPUs (AMD EPYC, Intel Xeon).", "HSE06 single point, 4 runs (162 atoms): 407 to 569 s each on 16 vCPUs (AMD EPYC)."]}